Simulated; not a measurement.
{"formula": "CsEu2I5", "space_group": "P2_1/c", "property": "effective masses", "method": {"name": "r²SCAN+rVV10 without spin–orbit coupling or phonons, as the bare bands' conductivity masses, averaged over each edge's carriers at 300 K", "program": "The DFT code and BoltzTraP2 26.3.1", "known_error": "We have no test on magnets or on bands as narrow as its holes', whose masses depend strongly on the functional, and whose real carriers often hop as small polarons."}, "notes": ["A carrier's mass is the harmonic mean over directions.", "The distance to the next band is the least at one k-point, among the states within 0.1 eV of the edge.", "A density-of-states mass is that of one band with both spins which would hold as many carriers.", "Spin–orbit coupling on its heavy atoms can change the masses markedly.", "Spin–orbit coupling splits a degenerate valence top, and can make the holes' density-of-states mass lighter.", "The moments are held in their order, which a real crystal may have lost at 300 K. Another order, even of nearly the same energy, can halve or double a heavy mass.", "Values are capped at 50 mₑ. A heavier mass is only rough, and the interpolation's noise can make it far too light.", "r²SCAN+rVV10 puts europium's filled 4f states too high, so the holes here may be theirs where a real crystal's aren't.", "Coordinates of k are in the reciprocal axes of the conventional cell.", "The remaining notes are on the crystal's structure and ground state.", "r²SCAN can make the volume of a compound of divalent Eu 5% too small.", "r²SCAN puts europium's filled 4f states too high, so the real gap may be much wider than r²SCAN's.", "With spin–orbit coupling a gap in r²SCAN+rVV10 is usually too narrow, so it needn't be nearer the real one than the gap without.", "r²SCAN+rVV10 can choose the wrong magnetic order, or give one to a crystal that really has none."], "caution": "Some of these results are doubtful; see the notes after them.", "values": {"electron_mass_mₑ": 1.2, "electron_masses_by_direction_mₑ": {"along b": 0.96, "at 9° from c": 1.3, "at 9° from the normal to the bc plane": 1.5}, "electron_density_of_states_mass_mₑ": 0.69, "effective_density_of_conduction_states_at_300_K_per_cm3": 1.4e+19, "conduction_bottom_at": "Γ", "distance_to_the_next_conduction_band_of_its_spin_eV": 0.09, "distance_to_the_conduction_bottom_of_the_other_spin_eV": 0.43, "hole_mass_mₑ": "over 50", "hole_masses_by_direction_mₑ": {"along a": "over 50", "along b": "over 50", "along c": "over 50"}, "hole_density_of_states_mass_mₑ": 37, "effective_density_of_valence_states_at_300_K_per_cm3": 5.6e+21, "valence_top_at": "zone-boundary point k = (0, 0.5, 0.5)", "distance_to_the_next_valence_band_of_its_spin_eV": 0.0, "distance_to_the_valence_top_of_the_other_spin_eV": 2.36}, "structure": {"cell": {"a": 10.152, "b": 9.023, "c": 14.123, "beta": 90.41}, "sites": [["Cs", "4e", 0.0071, 0.0612, 0.3326], ["Eu", "4e", 0.2547, 0.5761, 0.4926], ["Eu", "4e", 0.4983, 0.5328, 0.1802], ["I", "4e", 0.0398, 0.1789, 0.0728], ["I", "4e", 0.2779, 0.6842, 0.7178], ["I", "4e", 0.2863, 0.1568, 0.8142], ["I", "4e", 0.291, 0.5439, 0.9975], ["I", "4e", 0.4562, 0.1642, 0.0958]], "relaxed_in": "r²SCAN+rVV10", "starting_structure": "a calculated one from the Materials Project"}, "ground_state": {"method": "r²SCAN+rVV10", "program": "dft", "energy_above_hull_meV_per_atom": 0, "magnetic_order": "ferromagnetic", "kind_of_order_is_decided_in_this_method": false}, "notes_on_the_results": {"notes": ["The valence band comes within 0.02 eV of its top at Γ too.", "Holes, whose edge lies at the zone-boundary point k = (0, 0.5, 0.5): 440 mₑ along a, 1200 along b and 3100 along c, with a harmonic mean of 860. Their band comes within 0.02 eV of that edge at Γ, where the gap counts as direct. Their density-of-states mass, that of one band with both spins which would hold as many carriers as all their valleys do, is 37.0 mₑ. Two bands of one spin meet at the edge, to within 5 meV. The other spin's edge lies about 2.36 eV lower.", "The gap of these bands, 1.46 eV, is well under HSE06's, 3.55, so their edges may be other states than the real ones, or have other shapes.", "A check of the slopes at some points suggests that the interpolation makes the holes about 12% too heavy.", "The remaining notes are on the crystal's structure and ground state.", "The magnetic order is undecided, since the lowest states are too close to rank with confidence.", "The gap depends on the order: in r²SCAN+rVV10 and on the same k-points, another state, with opposed spins and no net moment, has a gap that is 0.06 eV wider.", "The ground state's band edges weren't searched for again with spin–orbit coupling, so its gap with that may be too wide."]}, "run_times": {"this_property": ["r²SCAN+rVV10 single point with band energies, 9 runs (32 atoms, 36 k-points, spin-polarised): from 67 s (bands at 1 k-point) to 16 min (bands at 160 k-points) on 16 vCPUs, summing to 64 min.", "BoltzTraP2, band interpolation and Boltzmann transport (32 atoms, 63 bands, 226 irreducible k-points): 27 s on 4 vCPUs (AMD EPYC).", "Together these used 17 vCPU-hours."]}}